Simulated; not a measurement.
{"formula": "RbCeCl4", "space_group": "Pnma", "property": "Bader charges", "method": {"name": "r²SCAN+U (U = 1 eV on Ce), with Bader's analysis of the density", "program": "our DFT code", "known_error": "In our tests on over 100 crystals, our DFT code's and VASP's mean charges of an element differed by 0.01 e in the median, and by about 0.3 e at most, in perchlorates, where our DFT code's match a calculation with all the electrons."}, "notes": ["A Bader charge is not an oxidation state: in a salt it's usually smaller, and in an alloy it also counts how the atoms share the space.", "Our own script averages the atoms' charges, and gives any maximum of the density on a bond between two like atoms of a non-metal or metalloid to those atoms.", "The remaining notes are on the crystal's structure and ground state.", "In our tests on UO₂, CeO₂ and CeF₃, the gap in r²SCAN+U was about 1 to 3 eV too narrow (against the measured gaps in Chen and Kaltsoyannis, J. Phys. Chem. C 126, 11426, 2022; Lukens et al., Chemical Science, 2023; and Itoh et al., Journal of Luminescence, 2009).", "r²SCAN+U can choose the wrong magnetic order, or give one to a crystal that really has none."], "caution": "The crystal's structure or ground state is in some doubt; see the notes after the results.", "structure": {"cell": {"a": 7.766, "b": 4.382, "c": 19.48}, "sites": [["Rb", "4c", 0.2218, 0.25, 0.2028], ["Ce", "4c", 0.25, 0.25, 0.9405], ["Cl", "4c", 0.0068, 0.25, 0.0613], ["Cl", "4c", 0.0919, 0.25, 0.8066], ["Cl", "4c", 0.1, 0.25, 0.3652], ["Cl", "4c", 0.142, 0.25, 0.538]], "relaxed_in": "r²SCAN+U (U = 1 eV on Ce)", "starting_structure": "a calculated one from the Alexandria database"}, "values": {"mean_charges_e": {"Rb": 0.87, "Ce": 2.14, "Cl": -0.75}, "mean_basin_volumes_Å3": {"Rb": 27.3, "Ce": 19.4, "Cl": 29.6}}, "ground_state": {"method": "r²SCAN+U", "program": "our DFT code", "energy_above_hull_meV_per_atom": 15, "magnetic_order": "ferromagnetic", "kind_of_order_is_decided_in_this_method": false}, "notes_on_the_results": {"notes": ["The remaining notes are on the crystal's structure and ground state.", "The magnetic order is undecided, since the lowest states are too close to rank with confidence."]}, "run_times": {"this_property": ["Our DFT code, r²SCAN+U single point with Bader charges (24 atoms, 56 k-points, spin-polarised): 4.2 min on 16 vCPUs (Intel Xeon)."]}}